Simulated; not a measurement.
{"formula": "RbLiWO4", "space_group": "Cc", "property": "relaxed structure and formation energy", "method": {"name": "r²SCAN", "program": "dft", "known_error": "On oxides and halides in our tests, it missed measured formation enthalpies by 0.07 eV per atom and volumes by 1% on average. Its competing phases and elements may have used any of our builds. Put on one zero, their energies agreed within 0.13 meV per atom in nine of ten, but about one magnetic run in fifty ended in another state."}, "notes": ["A learned potential took the relaxation's first steps, and DFT finished it. No distortion of lower symmetry was looked for, except any that an order of spins or orbitals brings, so the crystal may be unstable against one.", "The values with spin–orbit coupling rest on a further run, with no atom moved. All the others leave it out.", "The hull is built from a list of measured and predicted phases of these elements, in the same method. Most of those were relaxed by a learned potential and then loosely by DFT, which in a few left the potential's cell as it was.", "In our tests the cohesive energies of 22 transition metals missed by 0.4 eV per atom on average, and a compound carries its elements' errors in proportion.", "A label such as O1 counts that element's sites, in the structure's order.", "The formation energy is relative to bcc Rb, bcc Li, bcc W and O₂ molecules.", "Our list of phases has no other structure of this formula, so none was compared.", "In a wide-gap oxide of Ti, V, Nb, Ta, Mo or W, the gap in r²SCAN is typically 0 to 15% below the measured edge of absorption, by our tests."], "structure": {"cell": {"a": 9.735, "b": 5.688, "c": 10.055, "beta": 110.97}, "sites": [["Rb", "4a", 0, 0.22, 0], ["Li", "4a", 0.1197, 0.2402, 0.371], ["W", "4a", 0.2446, 0.2498, 0.7469], ["O", "4a", 0.115, 0.0585, 0.7786], ["O", "4a", 0.2023, 0.454, 0.2745], ["O", "4a", 0.2363, 0.2122, 0.5686], ["O", "4a", 0.4253, 0.1842, 0.8664]], "relaxed_in": "r²SCAN", "before_relaxation": {"source": "a calculated one from the Open Quantum Materials Database", "space_group": "Cc", "cell": {"a": 9.54, "b": 5.601, "c": 9.915, "beta": 111.12}, "sites": [["Rb", "4a", 0, 0.2181, 0], ["Li", "4a", 0.1154, 0.2394, 0.3691], ["W", "4a", 0.2418, 0.2479, 0.7463], ["O", "4a", 0.1005, 0.0627, 0.7731], ["O", "4a", 0.2036, 0.4444, 0.2711], ["O", "4a", 0.2395, 0.2025, 0.5661], ["O", "4a", 0.4239, 0.1733, 0.8744]]}}, "values": {"formation_energy_eV_per_atom": -2.408, "energy_above_hull_meV_per_atom": 0, "cohesive_energy_eV_per_atom": 5.5, "band_gap_eV": 5.49, "gap_is_direct": false, "least_direct_gap_eV": 5.51, "density_g_per_cm3": 4.35, "volume_Å3_per_atom": 18.57, "magnetic_order": "none", "formation_energy_with_spin_orbit_eV_per_atom": -2.401, "band_gap_with_spin_orbit_eV": 5.49, "least_direct_gap_with_spin_orbit_eV": 5.51, "dimensions_of_bonding": 3, "is_polar": true, "nearest_neighbours_Å": {"W–O": 1.78, "Li–O": 1.9, "Rb–O": 2.91}, "neighbours": {"Rb": "8 O at 2.91 to 3.30 Å and 1 Li at 3.31 Å [2 more O at 3.88 to 3.96 Å]", "Li": "4 O (1 at 1.90, 1 at 1.91 and 2 at 1.93 Å) [LiO₄ tetrahedron, angles 105 to 116°]", "W": "4 O at 1.78 Å [WO₄ tetrahedron]", "O1 and O2": "1 W at 1.78 Å, 1 Li at 1.90 to 1.93 Å and 2 Rb at 2.97 to 3.13 Å", "O3 and O4": "1 W at 1.78 Å, 1 Li at 1.91 to 1.93 Å and 2 Rb (1 at 2.91 to 2.93 and 1 at 3.27 to 3.30 Å)"}, "shortest_distances_of_other_pairs_Å": {"Li–W": 3.41, "Rb–W": 3.84}, "lowest_mixture_of_other_formulas": [{"formula": "Li2WO4", "space_group": "R-3", "share_of_atoms": 0.5, "formation_energy_eV_per_atom": -2.422, "structure_is_from": "the Materials Project"}, {"formula": "Rb2WO4", "space_group": "C2/m", "share_of_atoms": 0.5, "formation_energy_eV_per_atom": -2.364, "structure_is_from": "the Materials Project"}], "energy_above_that_mixture_meV_per_atom": -14}, "notes_on_the_results": {"notes": ["Through its 4 O, Li shares corners with 4 W. Through its 4 O, W shares corners with 4 Li. That count leaves out Rb.", "The relaxed crystal is itself among the listed phases, one from OQMD.", "No moments survive from a start with parallel spins.", "The band gap is indirect, from the zone-boundary point k = (1, 0, 0) to Γ. The least direct gap lies at Γ. Here k is in the reciprocal axes of the conventional cell."]}, "run_times": {"relaxation_and_ground_state": ["The learned potential PET-MAD, first guess at the structure, which DFT may not use (14 atoms): 10 s on 4 vCPUs (AMD EPYC).", "r²SCAN single point, 2 runs (14 atoms): 7 s (24 k-points) and 14 s (32 k-points, spin-polarised) on 4 vCPUs (Intel Xeon).", "r²SCAN single point (14 atoms, 160 k-points): 9 s on 16 vCPUs (Intel Xeon).", "r²SCAN relaxation (14 atoms, 32 k-points, 4 steps): 20 s on 4 vCPUs (Intel Xeon).", "r²SCAN single point with band energies (14 atoms, 32 k-points, bands at 79 k-points): 16 s on 16 vCPUs (Intel Xeon).", "r²SCAN single point with band energies (14 atoms, 32 k-points, bands at 10 k-points): 10 s on 4 vCPUs (Intel Xeon).", "r²SCAN+SOC single point with band energies (14 atoms, 24 k-points, bands at 10 k-points): 17 s on 16 vCPUs (Intel Xeon).", "Together these used 15 vCPU-minutes."]}}